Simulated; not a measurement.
{"formula": "MnB4", "space_group": "Pnnm", "property": "dilute substitutional solute", "of": {"solute": "O", "on_the_site_of": "B"}, "method": {"name": "r²SCAN supercell, relaxed in a fixed cell and corrected for its strain", "program": "dft", "known_error": "In pure non-magnetic metals, plain r²SCAN missed 22 measured heats of solution by 0.13 eV on average and up to 0.5, 32 changes of volume by 0.6 Å³ and up to 3.8, with transition metals' the worst, and 18 bindings with a vacancy by 0.07 eV and up to 0.2, and all three heats at saturation were 0.3 to 0.7 eV too high; no compound was checked; no magnet was checked in this functional."}, "notes": ["One atom of O took the place of one of B in an antiferromagnetic supercell of 80 atoms that repeats every 9.2 Å, and the atoms were relaxed in the fixed cell. Each of two unlike sites was calculated.", "An element's sites are numbered in the order in which the structure lists them.", "The remaining notes are on the crystal's structure and ground state.", "r²SCAN can give a metal moments that are too large, or that the real one lacks, and can choose the wrong order."], "caution": "Some of these results are doubtful; see the notes after them.", "structure": {"cell": {"a": 4.594, "b": 5.336, "c": 2.938}, "sites": [["Mn", "2a", 0, 0, 0], ["B", "4g", 0.1666, 0.3691, 0], ["B", "4g", 0.2345, 0.6835, 0]], "relaxed_in": "r²SCAN", "starting_structure": "a calculated one from the Materials Project"}, "values": {"replaces": "B", "site": ["B", "4g", 0.2345, 0.6835, 0], "heat_of_solution_from_its_element_eV": 0.14, "chemical_potential_of_the_replaced_atom_for_that_heat_from_its_element_eV": -0.09, "heat_of_solution_at_saturation_eV": 4.94, "change_of_volume_Å3_per_solute_atom": 2.5}, "ground_state": {"method": "r²SCAN", "program": "dft", "energy_above_hull_meV_per_atom": 0, "magnetic_order": "antiferromagnetic"}, "notes_on_the_results": {"notes": ["Those differ slightly, which adds to the error of any difference between the runs, and can by itself fail a check.", "Its heat of solution on B2 is 0.14 eV, counted from O₂ molecules. That is for the growth of the host that favours the solute most, with a chemical potential, counted from the element at 0 K, of −0.09 eV for B, in equilibrium with solid MnB₂ from the Materials Project. The heat would be 2.01 eV on B1. At saturation the heat on B2 is 4.94 eV, with chemical potentials, counted from the elements at 0 K, of −4.79 eV for O and −0.08 eV for B, in equilibrium with solid MnB from the Materials Project and solid B₆O from the Materials Project. The higher the heat at saturation, the less dissolves there. The other elements' sites weren't calculated, and may be cheaper.", "With the O on B2, relaxing moves the nearest atoms: 4 B by between 0.01 Å inwards and 0.13 Å outwards; 1 Mn by 0.17 Å outwards. The O ends 0.75 Å off the site, and as nearest neighbours has 2 B at 1.46 Å. By the cell's stress and the host's bulk modulus, each atom of O would swell the crystal by 2.5 Å³, or 34% of a mean atom's volume. The O itself has next to no moment. The cell has a net moment of 0.97 μB.", "On B1 the O would change the volume by +3.9 Å³, and has 4 B at 1.57 to 2.37 Å and 1 Mn at 1.85 Å.", "No site between the atoms was calculated. Each cell was relaxed again after the O had been pushed 0.3 Å off its place, so that no symmetry could hold it. That gained no more than 0.02 eV. A lower form may still have been missed. Zero-point motion and the entropy of vibrations are left out."]}, "run_times": {"this_property": ["Choice of a supercell: 3 s on 16 vCPUs (AMD EPYC).", "r²SCAN single point, 5 runs (spin-polarised): from 17 s (10 atoms, 2,048 k-points) to 3.8 min (80 atoms, 256 k-points) on 16 vCPUs (AMD EPYC), summing to 8.2 min.", "r²SCAN relaxation in a fixed cell, 5 runs (80 atoms, 3×3×3 k-mesh, spin-polarised): from 45 s (5 steps) to 2.6 min (13 steps) on 16 vCPUs (AMD EPYC), summing to 7.8 min.", "r²SCAN relaxation in a fixed cell, with its SCF unconverged (80 atoms, 3×3×3 k-mesh, spin-polarised, 5 steps): 23 min on 16 vCPUs (AMD EPYC).", "r²SCAN relaxation in a fixed cell (80 atoms, 3×3×3 k-mesh, spin-polarised, 12 steps): 38 min on 32 vCPUs (AMD EPYC).", "Together these used 31 vCPU-hours.", "Its runs, timed or not, include those on the perfect crystal, but not any shared ones behind its elements' energies and its competing phases."]}}